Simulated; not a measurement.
{"formula": "C16H8F4I2N2O2", "space_group": "P-1", "property": "spin–orbit splittings at the band edges", "method": {"name": "r²SCAN with spin–orbit coupling", "program": "dft", "known_error": "In our tests on 11 semiconductors with no atom heavier than tellurium, r²SCAN's split-off energies were typically 5% under the measured ones (in Carrier and Wei, arXiv:cond-mat/0403409), while its gaps are usually too narrow, and its spin splittings have had only one test against measurement (Sakano et al., arXiv:1205.3005)."}, "notes": ["The bands, and so the gap, were made self-consistent with spin–orbit coupling, with no atom moved.", "The crystal has an inversion, which with time reversal keeps every level twofold, so no band's spins are split.", "Coordinates of k are in the reciprocal axes of the conventional cell."], "caution": "The crystal's structure or ground state is in some doubt; see the notes after the results.", "values": {"r²SCAN_gap_without_the_coupling_eV": 1.91, "r²SCAN_gap_with_the_coupling_eV": 1.9, "valence_top_at": "zone-boundary point k = (0.5, 0, 0)", "conduction_bottom_at": "zone-boundary point k = (0.5, 0, 0)", "valence_spin_splitting_meV": 0, "valence_spin_splitting_coefficient_α_eV_Å": 0, "conduction_spin_splitting_meV": 0, "conduction_spin_splitting_coefficient_α_eV_Å": 0}, "structure": {"cell": {"a": 4.183, "b": 7.942, "c": 13.452, "alpha": 101.51, "beta": 99.46, "gamma": 101.13}, "sites": [["C", "2i", 0.0566, 0.3116, 0.4933], ["C", "2i", 0.0783, 0.2662, 0.6612], ["C", "2i", 0.1951, 0.8734, 0.3749], ["C", "2i", 0.2207, 0.8251, 0.5446], ["C", "2i", 0.2424, 0.8767, 0.9235], ["C", "2i", 0.3245, 0.852, 0.0229], ["C", "2i", 0.3558, 0.9249, 0.48], ["C", "2i", 0.4225, 0.027, 0.9027], ["H", "2i", 0.1805, 0.3891, 0.447], ["H", "2i", 0.2105, 0.3116, 0.7412], ["H", "2i", 0.3257, 0.8524, 0.6268], ["H", "2i", 0.2786, 0.942, 0.3186], ["O", "2i", 0.4679, 0.4858, 0.629], ["N", "2i", 0.2054, 0.3571, 0.5957], ["I", "2i", 0.1186, 0.3085, 0.1936], ["F", "2i", 0.1611, 0.7113, 0.0493], ["F", "2i", 0.3573, 0.0576, 0.8077]], "relaxed_in": "r²SCAN+rVV10", "starting_structure": "a measured one from the Crystallography Open Database"}, "ground_state": {"method": "r²SCAN+rVV10", "program": "dft", "energy_above_hull_meV_per_atom": 438, "magnetic_order": "none"}, "notes_on_the_results": {"notes": ["Without the coupling, neither edge is a threefold level that lies clear of the other bands, so no split-off energy is given.", "The remaining notes are on the crystal's structure and ground state.", "In our tests on crystals of molecules, so narrow a gap in r²SCAN+rVV10 was typically 25 to 40% narrower than HSE06's, which may itself be too narrow."]}, "run_times": {"this_property": ["r²SCAN single point, 2 runs (34 atoms): 5 s (30 k-points) and 15 s (112 k-points) on 16 vCPUs (AMD EPYC).", "r²SCAN single point with band energies, 3 runs (34 atoms, 30 k-points): from 6 s (bands at 24 k-points) to 25 s (bands at 30 k-points) on 16 vCPUs, summing to 43 s.", "r²SCAN+SOC single point with band energies (34 atoms, 30 k-points, with a search for the band edges over many further k-points): 95 s on 16 vCPUs (Intel Xeon).", "Together these used 42 vCPU-minutes."]}}